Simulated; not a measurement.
{"fragment": "Mo((CH3)3CN)2(CH3NCH2)(N(CH3)2)", "formula": "MoC12H29N4", "face": "Mo(321)", "about": "Part of a network of reactions for the thermal atomic layer deposition of Mo on itself. The slab was cut from the crystal at rev-vdW-DF2's lattice (a = 3.149 Å), and is 8.2 Å thick, with its lowest 45% of atoms held. It has narrow (110) terraces, between close-packed steps. In rev-vdW-DF2's tests of this slab with Cl, CO and an adatom, a finer k-mesh than the energies' moved an energy of adsorption by up to 0.02 eV (0.9%), a wider cell (where the site was the same) by 0.010 eV (0.5%), and more held layers by 0.007 eV (0.4%), where the percentages are of those energies' mean size.", "method": "Plane-wave PAW DFT. rev-vdW-DF2 made the structures and vibrations, from starts that learned potentials proposed, and r²SCAN+rVV10, optB88-vdW and RPBE are single points on those structures. optB88-vdW is close kin to rev-vdW-DF2, so their agreement shows little, and RPBE has no dispersion, so it binds large fragments too weakly. A star marks what is adsorbed. Each fragment is alone in its cell on a clean face, where a film that grows is crowded and rough. Energies are electronic, with no zero-point energy unless they say so. The slab is Mo99, with its lowest 45 atoms held, in a cell of 1.67 nm² by 27.5 Å, with a dipole correction. Its k-mesh is 2×2 shifted for structures and 2×2 shifted for energies, which are extrapolated from a Gaussian smearing of 0.2 eV. Each energy had a search for lower electronic states. rev-vdW-DF2's also tested for a magnet, and the other methods have spin only where it found one. Free molecules and solids were relaxed in rev-vdW-DF2 too, in cells and meshes of their own, and each method has one cutoff for them and the slab. Atoms count as bonded within 1.22 times the sum of their covalent radii plus 0.1 Å, and hollows of different stacking aren't told apart. Wavenumbers are with the slab held still, so by the reduced mass the stretch of a bond to one of its atoms is too low, by up to about half where that atom is much the lighter.", "search": "The learned potential PET-MAD relaxed 112 starts, which were made by docking it at random sites. It then tried 96 changes to the lowest. Another learned potential relaxed 144 more starts. DFT relaxed 4 of the proposed structures.", "known_errors": ["Against 9 binding energies of H, O and small molecules on Ru, Rh and Ir, derived from measurements, the mean absolute error was 0.33 eV (29% of the mean size) in rev-vdW-DF2, 0.49 (43%) in r²SCAN+rVV10, 0.33 (29%) in optB88-vdW and 0.29 (25%) in RPBE. In rev-vdW-DF2, all of them were too strong. RPBE's error is mostly that of NH₃ and two alkanes, which it binds too weakly or not at all. In rev-vdW-DF2, 7 differences between them of over 0.2 eV (0.61 on average) were 25% off, and 100% had the right sign. So rev-vdW-DF2 missed our pass mark (0.2 eV and 25%, with differences under 50% off and 85% right in sign). Trends between faces are barely tested. No measured case had a halogen, a precursor or a large ligand, or was on Mo or a compound.", "In all 26 whole reactions that were checked against tabulated enthalpies (of metal halides, carbonyls and RuO₄), all four methods put the way from the gaseous precursor to the film too far uphill, by a mean 1.6 to 1.9 eV a molecule (47% to 57% of the mean size). Their spread doesn't show this error, and how it's shared among the steps is unknown.", "A random 75 early fragments were searched again, about three times as hard and from another seed. In rev-vdW-DF2 that found a state over 0.1 eV lower (3% of a mean formation energy) in 6 of them, by at most 0.8 eV. The larger ones among them had had about 50 to 65 starts on PET-MAD, where later ones have 112."], "first_starts_that_became_something_else_on_PET-MAD": {"Mo((CH3)3CN)2(N(CH3)2)* + CH3NCH2*": 15, "Mo((CH3)3CN)2(CH3NCH2)* + N(CH3)2*": 13, "Mo((CH3)3CN)(CH3NCH2)(N(CH3)2)* + (CH3)3CN*": 8, "Mo((CH3)3CN)2* + N(CH3)2* + CH3NCH2*": 3, "others": 4}, "formation_energy_eV": {"reaction": "Mo(solid) + 12 CH4(g) + 4 NH3(g) → Mo((CH3)3CN)2(CH3NCH2)(N(CH3)2)* + 15.5 H2(g)", "rev-vdW-DF2": 5.16, "r²SCAN+rVV10": 5.94, "optB88-vdW": 4.87, "RPBE": 11.87, "range": "7.00 eV, 101% of their mean size (1.07 eV without RPBE)", "signs": "agree"}, "in_rev-vdW-DF2": {"bonded": "Mo to 5 Mo; C to 3 Mo; H to 1 Mo (×3); N to 1 Mo (×4)", "bonds_to_the_slab_Å": {"Mo1–Mo(s)": [2.78, 2.9, 2.91, 2.94, 3.15], "C2–Mo(s)": [2.28, 2.3, 2.47], "H3–Mo(s)": [2.14], "H4–Mo(s)": [2.11], "N5–Mo(s)": [2.12], "N23–Mo(s)": [2.0], "N37–Mo(s)": [1.94], "H39–Mo(s)": [2.15], "N42–Mo(s)": [2.14]}, "own_bonds_Å": {"Mo1–N5": 2.18, "C2–N5": 1.45, "N5–C6": 1.47, "C10–C14": 1.54, "C14–C15": 1.54, "C14–C19": 1.54, "Mo1–N23": 2.02, "C14–N23": 1.49, "C24–C28": 1.54, "C28–C29": 1.54, "C28–C33": 1.54, "Mo1–N37": 2.12, "C28–N37": 1.49, "C38–H39": 1.14, "Mo1–N42": 2.28, "C38–N42": 1.46, "N42–C43": 1.48}, "bader_charge_e": -1.94, "bader_charges_e": {"Mo1": 1.21, "C2": -0.15, "N5": -1.08, "C6": 0.31, "C10": -0.01, "C14": 0.35, "C15": 0.0, "C19": 0.01, "N23": -1.13, "C24": 0.01, "C28": 0.35, "C29": 0.02, "C33": 0.02, "N37": -1.13, "C38": 0.27, "N42": -1.1, "C43": 0.29}, "work_function_eV": {"clean": 4.46, "with_it": 3.39}, "d_band_centre_of_the_bonded_atoms_when_clean_eV": -0.19, "largest_move_of_a_slab_atom_Å": 0.35, "wavenumbers_cm-1": "54 71 74 88 97 119 124 127 141 151 162 171 172 189 197 201 209 210 221 226 236 242 253 256 260 270 281 286 292 302 312 359 365 369 389 405 409 426 453 462 483 484 497 504 511 526 552 559 692 763 768 874 877 878 881 884 897 905 909 916 924 978 990 997 1000 1004 1034 1038 1070 1092 1098 1109 1129 1142 1154 1168 1173 1175 1181 1184 1190 1256 1312 1321 1325 1329 1338 1354 1362 1372 1381 1385 1391 1392 1409 1410 1414 1415 1421 1428 1432 1434 1436 1441 1442 1445 1451 1456 1498 2435 2519 2586 2800 2804 2806 2815 2869 2871 2919 2924 2926 2929 2953 2957 2964 2966 2972 2984 2988 3016 3023 3025 3037 3050 3060 3067 3096 3099", "poses_and_their_eV_above_it_on_the_structures_mesh": [["Mo to 5 Mo; C to 3 Mo; H to 1 Mo (×3); N to 1 Mo (×4)", 0.0], ["Mo to 5 Mo; C to 2 Mo; N to 1 Mo (×4)", 0.28], ["Mo to 5 Mo; C to 3 Mo; H to 1 Mo (×2); N to 1 Mo (×4)", 0.28]], "structure_Å": "Mo1 0.00 0.00 1.28; C2 -3.02 -0.66 0.66; H3 -4.03 -0.76 1.17; H4 -2.56 -1.70 0.67; N5 -2.16 0.28 1.35; C6 -2.81 0.88 2.52; H7 -2.91 0.16 3.35; H8 -2.23 1.74 2.88; H9 -3.83 1.23 2.25; C10 -0.66 3.84 2.88; H11 -0.74 4.26 3.89; H12 -0.45 4.69 2.19; H13 -1.65 3.44 2.60; C14 0.46 2.78 2.79; C15 1.78 3.57 2.83; H16 1.91 4.15 1.89; H17 1.76 4.29 3.67; H18 2.66 2.93 2.95; C19 0.38 1.88 4.03; H20 1.10 1.05 3.96; H21 0.61 2.46 4.94; H22 -0.62 1.45 4.16; N23 0.32 1.97 1.54; C24 -0.34 -3.93 3.43; H25 -0.52 -4.60 2.57; H26 -0.76 -4.39 4.33; H27 0.75 -3.85 3.56; C28 -1.00 -2.56 3.18; C29 -0.74 -1.64 4.39; H30 -1.23 -0.67 4.25; H31 -1.15 -2.10 5.30; H32 0.33 -1.47 4.54; C33 -2.52 -2.81 3.11; H34 -2.87 -3.28 4.04; H35 -3.10 -1.89 2.94; H36 -2.77 -3.52 2.29; N37 -0.50 -1.96 1.91; C38 3.11 0.55 2.21; H39 4.17 0.13 2.13; H40 3.13 0.93 3.25; H41 2.98 1.40 1.52; N42 2.11 -0.48 2.00; C43 2.40 -1.54 2.99; H44 1.74 -2.40 2.83; H45 2.28 -1.16 4.02; H46 3.45 -1.88 2.88; Mo(s) -0.26 -0.54 -1.44; Mo(s) -2.28 1.08 -0.61; Mo(s) 0.11 2.41 -0.40; Mo(s) -0.11 -2.67 0.15; Mo(s) 2.30 -1.27 0.03; Mo(s) -2.60 -1.90 -1.43; Mo(s) -4.77 -0.19 -0.76; Mo(s) 4.70 0.10 0.04"}, "doubts": ["Some of these results are doubtful; see the notes after them."], "notes_on_the_results": {"doubts": ["In DFT 1 of its 4 starts didn't stay whole, and the lowest of those became Mo((CH3)3CN)2(CH3NCH2)* + N(CH3)2*, so this minimum may be a high and short-lived one, whose energy is no guide to how strongly the face binds it."]}, "run_times": ["a search for a fragment's poses with the learned potential PET-MAD (145 atoms): 2,052 s on 16 vCPUs (AMD EPYC).", "relaxations with a learned potential, and not DFT (145 atoms): 57 s on one shared H100.", "rev-vdW-DF2 relaxation of a slab, 5 runs (99 to 145 atoms): 82 to 1,324 s each on 16 vCPUs (AMD EPYC).", "rev-vdW-DF2 single point on a slab, with a search for lower electronic states, 3 runs (99 to 145 atoms): 55 to 866 s each on 16 vCPUs (AMD EPYC).", "r²SCAN+rVV10 single point on a slab, with a search for lower electronic states, 2 runs (99 to 145 atoms): 239 to 384 s each on 16 vCPUs (AMD EPYC).", "optB88-vdW single point on a slab, with a search for lower electronic states, 2 runs (99 to 145 atoms): 105 to 176 s each on 16 vCPUs (AMD EPYC, Intel Xeon).", "RPBE single point on a slab, with a search for lower electronic states, 2 runs (99 to 145 atoms): 40 to 134 s each on 16 vCPUs (AMD EPYC, Intel Xeon).", "rev-vdW-DF2 force constants of an adsorbate by finite differences in the DFT code, 8 runs (145 atoms): 1,070 to 4,579 s each on 16 vCPUs (AMD EPYC, Intel Xeon)."]}